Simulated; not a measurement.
{"formula": "YPtAs", "space_group": "P6_3/mmc", "property": "electron–phonon coupling and superconductivity", "method": {"name": "Harmonic phonons and their coupling to the electrons by linear response in PBEsol, with spin–orbit coupling, and then the isotropic Eliashberg equations, with an assumed μ* of 0.13, the conventional value (arXiv:cond-mat/9604124), which we take at the phonons' root mean square energy", "program": "dft", "known_error": "In our tests on 11 heavy superconductors it gave 0.4 to 3.4 times the measured transition temperatures, and typically 0.8 times."}, "notes": ["The mesh of phonons stands for a supercell 13 Å wide. The electrons' smearing of 0.4 eV, with which the phonons were calculated, can hide a weak charge-density wave. For the sums over the Fermi surface, the phonons and their coupling were interpolated onto a much denser mesh.", "The anisotropic transition temperature is from equations that let the gap vary over the Fermi surface, and follow the density of states away from the Fermi level.", "A transition temperature of zero means that none was found down to 0.1 K.", "It's in PBEsol since we don't run r²SCAN's linear response with spin–orbit coupling."], "caution": "Some of these results are doubtful; see the notes after them.", "values": {"electron_phonon_coupling_lambda": 0.36, "lambda_by_the_element_that_moves": {"Y": 0.1, "Pt": 0.2, "As": 0.07}, "three_lowest_branches_share_of_lambda_percent": 43, "most_strongly_coupled_share_of_the_zone_that_gives_half_of_lambda_percent": 39, "superconducting_temperature_K": 0.0, "superconducting_temperature_at_other_mu_star_K": {"0.10": 0.17, "0.16": 0}, "superconducting_temperature_anisotropic_K": 0.11, "sommerfeld_coefficient_with_phonon_enhancement_mJ_per_K2_per_mol_of_formula_units": 2.2, "states_of_both_spins_at_fermi_level_per_eV_per_atom": 0.23, "plasma_energy_eV": 3.0, "root_mean_square_fermi_speed_1e6_m_per_s": 0.54, "coupling_weighted_logarithmic_mean_phonon_energy_meV": 7.9, "coupling_weighted_root_mean_square_phonon_energy_meV": 12, "lambda_times_mean_square_phonon_energy_meV2": 54, "phonon_energy_below_which_half_of_lambda_lies_meV": 8.2, "highest_phonon_energy_meV": 31}, "structure": {"cell": {"a": 4.268, "c": 15.354}, "sites": [["Y", "2a", 0, 0, 0], ["Y", "2b", 0, 0, 0.25], ["Pt", "4f", "1/3", "2/3", 0.1346], ["As", "4f", "1/3", "2/3", 0.6172]], "relaxed_in": "r²SCAN", "starting_structure": "a calculated one from the Materials Project"}, "ground_state": {"method": "r²SCAN", "program": "dft", "energy_above_hull_meV_per_atom": 0, "magnetic_order": "none"}, "notes_on_the_results": {"notes": ["The values aren't for the structure given, but for the one to which it relaxes again in PBEsol without spin–orbit coupling, where its volume is 2.8% smaller.", "With an eighth of the points on the mesh for the Fermi surface, λ comes out 9% higher. That is usually mostly the coarser mesh's own error, and no error bar. The full mesh's density of states is within 3% of the converged one. The phonons' own mesh wasn't refined. The phonons were calculated directly at none of the wavevectors that would double the primitive cell, so an instability there could be missed."]}, "run_times": {"this_property": ["PBEsol single point, 2 runs (12 atoms): 7 s (54 k-points) and 17 s (576 k-points) on 4 vCPUs (AMD EPYC).", "PBEsol relaxation (12 atoms, 243 k-points, 6 steps): 18 s on 4 vCPUs (AMD EPYC).", "PBEsol+SOC DFPT electron–phonon coupling with its ground state, Boltzmann resistivity and Eliashberg equations (12 atoms, 243 k-points, 9-point q-mesh, 4,608-point fine k- and q-mesh): 1.9 h on 60 vCPUs (Intel Xeon).", "Together these used 111 vCPU-hours."]}}